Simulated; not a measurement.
{"formula": "WMoSe4", "space_group": "P-6m2", "property": "phonon spectrum", "method": {"name": "harmonic phonons by finite displacements in r²SCAN+rVV10", "program": "The DFT code for the forces and phonopy 4.13 for the interpolation, with our own scripts for the force constants and sums", "known_error": "In our tests of r²SCAN on insulators without moments, the highest optical frequency at Γ, without any longitudinal shift, was typically 1.3% from the measured one (91 crystals) and the entropy at 298 K 1.2% (62), with nine in ten within about 6 and 4%, but one soft polar mode was 30% too low."}, "notes": ["The force constants are from frozen waves at 8 distinct wavevectors, on a superlattice that is at least 11 Å across.", "The LO–TO splitting is from Born charges and ε∞ found by perturbation theory with r²SCAN.", "The sums over the modes are given whether or not the crystal survives to each temperature, and leave out anharmonicity and thermal expansion.", "An instability between the calculated wavevectors could be missed, as could a weak one to a uniform strain.", "The Debye temperature is that of a Debye spectrum with the same mean frequency, and can lie far from the usual one, which rests on the sound waves.", "The dispersion's lines are in the reciprocal axes of the conventional cell, and run from Γ up to the wave that doubles the primitive cell. A point with * is interpolated, which is least sure for the lowest branches, and can make a real mode imaginary. At ζ = 0 the longitudinal modes have their shift for that direction.", "The values leave out spin–orbit coupling."], "caution": "Some of these results are doubtful; see the notes after them.", "values": {"has_imaginary_modes": false, "highest_frequency_cm-1": 355, "optical_frequencies_at_gamma_cm-1": [22, 22, 39, 169, 169, 175, 175, 245, 248, 248, 254, 287, 287, 309, 354], "frequencies_at_zone_boundary_cm-1": {"A": [14, 14, 17, 17, 25, 29, 169, 169, 175, 175, 246, 248, 248, 253, 287, 287, 310, 355], "M": [100, 110, 123, 130, 137, 162, 185, 194, 205, 214, 223, 232, 241, 259, 266, 282, 294, 297], "L": [100, 110, 124, 130, 137, 163, 185, 194, 205, 213, 223, 232, 241, 259, 266, 282, 294, 297]}, "dispersion_cm-1": {"(ζ, 0, 0)": {"ζ = 0": [0, 0, 0, 22, 22, 39, 169, 169, 175, 175, 245, 248, 248, 254, 287, 289, 309, 354], "ζ = 1/8*": [28, 41, 46, 52, 65, 73, 172, 178, 182, 188, 236, 238, 247, 262, 288, 292, 301, 346], "ζ = 1/4*": [66, 75, 79, 86, 112, 130, 177, 186, 200, 210, 224, 225, 246, 266, 281, 287, 294, 326], "ζ = 3/8*": [96, 104, 105, 117, 129, 158, 182, 192, 208, 219, 219, 227, 243, 262, 267, 284, 295, 306], "ζ = 1/2": [100, 110, 123, 130, 137, 162, 185, 194, 205, 214, 223, 232, 241, 259, 266, 282, 294, 297]}, "(ζ, ζ, 0)": {"ζ = 0": [0, 0, 0, 22, 22, 39, 169, 169, 175, 175, 245, 248, 248, 254, 287, 289, 309, 354], "ζ = 1/6": [77, 85, 93, 102, 116, 136, 183, 191, 203, 213, 219, 222, 247, 266, 273, 288, 294, 319], "ζ = 1/4*": [109, 115, 126, 129, 132, 148, 196, 204, 206, 213, 216, 221, 249, 255, 261, 281, 296, 298], "ζ = 1/3": [100, 127, 128, 142, 144, 164, 196, 206, 207, 208, 216, 219, 249, 254, 258, 276, 288, 301], "ζ = 1/2": [100, 110, 123, 130, 137, 162, 185, 194, 205, 214, 223, 232, 241, 259, 266, 282, 294, 297]}, "(0, 0, ζ)": {"ζ = 0": [0, 0, 0, 22, 22, 39, 169, 169, 175, 175, 245, 248, 248, 254, 287, 287, 310, 355], "ζ = 1/8*": [4, 4, 7, 22, 22, 38, 169, 169, 175, 175, 245, 248, 248, 253, 287, 287, 310, 355], "ζ = 1/4*": [8, 8, 14, 20, 20, 36, 169, 169, 175, 175, 245, 248, 248, 253, 287, 287, 310, 355], "ζ = 3/8*": [12, 12, 19, 19, 21, 32, 169, 169, 175, 175, 246, 248, 248, 253, 287, 287, 310, 355], "ζ = 1/2": [14, 14, 17, 17, 25, 29, 169, 169, 175, 175, 246, 248, 248, 253, 287, 287, 310, 355]}}, "density_of_states": {"bin_width_cm-1": 20, "percent_of_modes": [0, 1, 2, 3, 5, 9, 9, 4, 3, 9, 14, 7, 9, 7, 13, 2, 1, 1]}, "mean_frequency_cm-1": 197, "mean_frequency_by_element_cm-1": {"W": 167, "Mo": 234, "Se": 196}, "debye_temperature_of_the_mean_frequency_K": 378, "widest_gap_cm-1": 0, "zero_point_energy_meV_per_atom": 36.7, "vibrational_free_energy_meV_per_atom": {"50 K": 36, "100 K": 33, "200 K": 18, "298 K": -8, "600 K": -130, "1000 K": -350}, "vibrational_entropy_J_per_K_mol_atoms": {"50 K": 2.4, "100 K": 8.7, "200 K": 20.8, "298 K": 29.6, "600 K": 46.3, "1000 K": 58.9}, "isochoric_heat_capacity_J_per_K_mol_atoms": {"50 K": 5.1, "100 K": 13.5, "200 K": 20.8, "298 K": 22.9, "600 K": 24.4, "1000 K": 24.8}, "isochoric_specific_heat_at_298_K_J_per_g_K": 0.231, "mean_on_site_force_constant_N_per_m": {"W": 373, "Mo": 355, "Se": 197}, "rms_displacement_along_one_axis_at_298_K_Å": {"W": 0.067, "Mo": 0.069, "Se": 0.076}, "rms_displacement_along_one_axis_at_0_K_Å": {"W": 0.027, "Mo": 0.032, "Se": 0.037}, "rms_displacement_by_axis_at_298_K_Å": {"W": {"c": 0.077, "perpendicular to c": 0.061}, "Mo": {"c": 0.079, "perpendicular to c": 0.063}, "Se": {"c": 0.082, "perpendicular to c": 0.073}}}, "structure": {"cell": {"a": 3.305, "c": 13.125}, "sites": [["W", "1a", 0, 0, 0], ["Mo", "1d", "1/3", "2/3", 0.5], ["Se", "2h", "1/3", "2/3", 0.1267], ["Se", "2i", "2/3", "1/3", 0.3737]], "relaxed_in": "r²SCAN+rVV10", "starting_structure": "a calculated one from the Open Quantum Materials Database"}, "ground_state": {"method": "r²SCAN+rVV10", "program": "dft", "energy_above_hull_meV_per_atom": 3, "magnetic_order": "none"}, "notes_on_the_results": {"notes": ["The optical frequencies at Γ are without the shift of the longitudinal modes, which takes none above the highest.", "The zone's boundary is listed only where a wave doubles the cell. The softest mode there has 54% of its kinetic energy on W and 46% on Se, and moves the atoms mostly perpendicular to c.", "The spectrum has no gap wider than 6 cm⁻¹.", "The displacements are rough, since they rest on long waves that slide layers, chains or molecules past one another.", "The remaining notes are on the crystal's structure and ground state.", "The crystal's relaxation began in space group Amm2 with 6 atoms in the primitive cell, and ended within 0.03 Å of the higher symmetry of space group P-6m2.", "At its size, the gap in r²SCAN+rVV10 is typically 20 to 40% too narrow, by our tests, and can be under half the real one."]}, "run_times": {"this_property": ["r²SCAN+rVV10 single point (6 atoms, 432 k-points): 17 s on 4 vCPUs (AMD EPYC).", "r²SCAN+rVV10 single point, 40 runs: from 13 s (6 atoms, 432 k-points) to 2.1 min (36 atoms, 72 k-points) on 16 vCPUs (AMD EPYC), summing to 36 min.", "r²SCAN DFPT permittivity and Born charges with their ground state (6 atoms, 200 k-points, further k-points of its own for the field's response): 37 s on 16 vCPUs (AMD EPYC).", "phonopy, phonon spectrum and thermal properties from given force constants (6 atoms): 2 s on 4 vCPUs (AMD EPYC).", "phonopy, phonon density of states from given force constants (6 atoms): 2 s on 4 vCPUs (AMD EPYC).", "phonopy, phonon dispersion from given force constants (6 atoms): 2 s on 4 vCPUs (AMD EPYC).", "Together these used 9.8 vCPU-hours."]}}